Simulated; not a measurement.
{"formula": "YNi2Cu", "space_group": "R-3m", "property": "Bader charges", "method": {"name": "r²SCAN, with Bader's analysis of the density", "program": "our DFT code", "known_error": "In our tests on over 100 crystals, our DFT code's and VASP's mean charges of an element differed by 0.01 e in the median, and by about 0.3 e at most, in perchlorates, where our DFT code's match a calculation with all the electrons."}, "notes": ["A Bader charge is not an oxidation state: in a salt it's usually smaller, and in an alloy it also counts how the atoms share the space.", "Our own script averages the atoms' charges, and gives any maximum of the density on a bond between two like atoms of a non-metal or metalloid to those atoms.", "Electrons between the atoms, as in an electride, count as an atom's unless the density has a maximum there."], "values": {"mean_charges_e": {"Y": 1.69, "Ni": -0.65, "Cu": -0.38}, "mean_basin_volumes_Å3": {"Y": 15.8, "Ni": 16.2, "Cu": 15.6}}, "structure": {"cell": {"a": 4.052, "c": 13.444}, "sites": [["Y", "3a", 0, 0, 0], ["Ni", "6c", 0, 0, 0.1976], ["Cu", "3b", 0, 0, 0.5]], "relaxed_in": "r²SCAN", "starting_structure": "a calculated one from the Alexandria database"}, "ground_state": {"method": "r²SCAN", "program": "our DFT code", "energy_above_hull_meV_per_atom": 86, "magnetic_order": "none"}, "notes_on_the_results": {"notes": ["The remaining notes are on the crystal's structure and ground state.", "Another structure of this formula, one from Alexandria in space group R-3m too but with its atoms arranged differently, lies 83 meV per atom below the crystal."]}, "run_times": {"this_property": ["Our DFT code, r²SCAN single point with Bader charges (4 atoms, 3,584 k-points): 31 s on 4 vCPUs (Intel Xeon)."]}}